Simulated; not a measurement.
{"formula": "Mg2Mn(PO4)2", "space_group": "P2_1/c", "property": "Bader charges", "method": {"name": "r²SCAN+U (U = 1.7 eV on Mn), with Bader's analysis of the density", "program": "our DFT code", "known_error": "In our tests on over 100 crystals, our DFT code's and VASP's mean charges of an element differed by 0.01 e in the median, and by about 0.3 e at most, in perchlorates, where our DFT code's match a calculation with all the electrons."}, "notes": ["A Bader charge is not an oxidation state: in a salt it's usually smaller, and in an alloy it also counts how the atoms share the space.", "Our own script averages the atoms' charges, and gives any maximum of the density on a bond between two like atoms of a non-metal or metalloid to those atoms.", "The remaining notes are on the crystal's structure and ground state.", "In our tests on oxides of divalent Mn or Ni, the gap in r²SCAN with a U was mostly too narrow, by up to 1.8 eV.", "r²SCAN+U can choose the wrong magnetic order, or give one to a crystal that really has none."], "caution": "The crystal's structure or ground state is in some doubt; see the notes after the results.", "structure": {"cell": {"a": 5.096, "b": 8.413, "c": 8.976, "beta": 121.08}, "sites": [["Mg", "4e", 0.0126, 0.1406, 0.6071], ["Mn", "2a", 0, 0, 0], ["P", "4e", 0.3298, 0.6986, 0.2974], ["O", "4e", 0.1705, 0.6372, 0.7379], ["O", "4e", 0.1783, 0.5791, 0.1449], ["O", "4e", 0.2714, 0.6524, 0.4435], ["O", "4e", 0.3277, 0.2067, 0.1371]], "relaxed_in": "r²SCAN+U (U = 1.7 eV on Mn)", "starting_structure": "a calculated one from the Materials Project"}, "values": {"mean_charges_e": {"Mg": 1.77, "Mn": 1.62, "P": 3.89, "O": -1.62}, "mean_basin_volumes_Å3": {"Mg": 5.1, "Mn": 10.3, "P": 2.8, "O": 16.9}}, "ground_state": {"method": "r²SCAN+U", "program": "our DFT code", "energy_above_hull_meV_per_atom": 4, "magnetic_order": "antiferromagnetic"}, "notes_on_the_results": {"notes": ["The basins leave out 2% of the cell, where the density is under 0.001 electrons per bohr³.", "The remaining notes are on the crystal's structure and ground state.", "In rougher runs, whose k-points may differ, another magnetic order has nearly the lowest one's energy, and a gap in r²SCAN+U that is about 0.3 eV narrower."]}, "run_times": {"this_property": ["Our DFT code, r²SCAN+U single point with Bader charges (26 atoms, 144 k-points, spin-polarised): 48 s on 16 vCPUs (AMD EPYC)."]}}